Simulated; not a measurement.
{"formula": "Ta5VSb2", "space_group": "P-4m2", "property": "Mössbauer parameters", "of": {"nucleus": "121Sb"}, "method": {"name": "r²SCAN", "program": "dft", "known_error": "In our tests its isomer shifts missed 16 measured ones by 0.5 mm/s on average, and its quadrupole couplings missed 83 measured ones of various elements, three of them Sb's, by 10% in the median."}, "notes": ["The parameters are for atoms at rest. Velocities are for the γ ray of 37.13 keV. The coupling is eQVzz, for the ground level's tabulated quadrupole moment Q of −543 mb (Stone, IAEA, INDC(NDS)-0833, 2021).", "The isomer shift is against InSb, from the density at the nucleus by a straight line that is fitted to the measured shifts of 16 sites. In our tests that line put InSb itself at +0.47 mm/s, and not at zero. How well it ranks similar crystals hasn't been tested.", "Spin–orbit coupling is left out, which can move the gradients at and beside Ta and Sb. In our tests it moved some heavy elements' by next to nothing, and Bi's in Bi₂Se₃ by over half.", "Where the asymmetry is near 1, the signs and Vzz's axis say little."], "values": {"sites": {"Sb": {"isomer_shift_mm_per_s": 3.77, "quadrupole_coupling_mm_per_s": -0.96, "Vzz_1e21_V_per_m2": 2.19, "asymmetry": 0.94, "Vzz_axis": "at right angles to c"}}}, "structure": {"cell": {"a": 5.241, "c": 5.178}, "sites": [["Ta", "1a", 0, 0, 0], ["Ta", "4k", 0.2505, 0.5, 0.2457], ["V", "1d", 0, 0, 0.5], ["Sb", "2g", 0, 0.5, 0.7415]], "relaxed_in": "r²SCAN", "starting_structure": "a calculated one from the Open Quantum Materials Database"}, "ground_state": {"method": "r²SCAN", "program": "dft", "energy_above_hull_meV_per_atom": 25, "magnetic_order": "none"}, "notes_on_the_results": {"notes": ["By Löwdin's projections, Sb's valence shell holds 1.38 s and 3.55 p electrons, of which the p orbital along the axis of Vzz holds 1.19 electrons, and the two across it 1.18 each on average. These counts move charge from anions to cations, so they compare only between sites with like neighbours, and to about 0.03 electron. In our tests an imbalance of under 0.2 electron followed the gradient poorly. In a few test crystals an s electron was worth about −19 mm/s of shift, and a p electron +1."]}, "run_times": {"this_property": ["r²SCAN single point with electric field gradients (8 atoms, 2,662 k-points): 14 s on 16 vCPUs (AMD EPYC).", "r²SCAN single point with electric field gradients (8 atoms, 1,296 k-points): 62 s on 4 vCPUs (Intel Xeon).", "r²SCAN single point (8 atoms, 588 k-points): 63 s on 4 vCPUs (Intel Xeon).", "Together these used 12 vCPU-minutes."]}}